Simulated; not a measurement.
{"formula": "MgSnN2", "space_group": "Pna2_1", "property": "electric field gradients and quadrupole couplings", "method": {"name": "r²SCAN", "program": "dft", "known_error": "In our tests on 74 crystals, 83 quadrupole couplings of various elements lay typically 10% from the measured ones, and within 25% four times in five, though small ones can be far off."}, "notes": ["The gradients are for atoms at rest. Vzz is the tensor's principal value of largest size. A coupling is the size of eQVzz/h, for the isotope's tabulated quadrupole moment Q (Stone, IAEA, INDC(NDS)-0833, 2021). A site's number counts its element's sites in the structure's order.", "Spin–orbit coupling is left out, which can move the gradients at and beside Sn. In our tests it moved some heavy elements' by next to nothing, and Bi's in Bi₂Se₃ by over half.", "The remaining notes are on the crystal's structure and ground state.", "The gap in r²SCAN is typically 20 to 30% too narrow, by our tests."], "caution": "Some of these results are doubtful; see the notes after them.", "values": {"sites": {"Mg": {"Vzz_1e21_V_per_m2": -0.37, "asymmetry": 0.69, "isotope": "25Mg", "quadrupole_coupling_size_MHz": 1.77, "highest_NQR_line_MHz": 0.492}, "Sn": {"Vzz_1e21_V_per_m2": -1.91, "asymmetry": 0.79}, "N1": {"Vzz_1e21_V_per_m2": -4.58, "asymmetry": 0.82, "Vzz_axis": "at 89° to its shortest bond (to Sn)", "isotope": "14N", "quadrupole_coupling_size_MHz": 2.27, "highest_NQR_line_MHz": 2.16}, "N2": {"Vzz_1e21_V_per_m2": -4.63, "asymmetry": 0.87, "Vzz_axis": "at 89° to its shortest bond (to Sn)", "isotope": "14N", "quadrupole_coupling_size_MHz": 2.29, "highest_NQR_line_MHz": 2.21}}}, "structure": {"cell": {"a": 5.913, "b": 6.878, "c": 5.477}, "sites": [["Mg", "4a", 0.0831, 0.1245, 0], ["Sn", "4a", 0.0834, 0.6257, 0.0029], ["N", "4a", 0.0788, 0.622, 0.3821], ["N", "4a", 0.0852, 0.1276, 0.3844]], "relaxed_in": "r²SCAN", "starting_structure": "a calculated one from the Materials Project"}, "ground_state": {"method": "r²SCAN", "program": "dft", "energy_above_hull_meV_per_atom": 0, "magnetic_order": "none"}, "notes_on_the_results": {"notes": ["By Löwdin's projections, N1's p orbital along the axis of Vzz holds 1.72 electrons, and the two across it 1.46 each on average; N2's p orbital along the axis of Vzz holds 1.72 electrons, and the two across it 1.46 each on average. These counts move charge from anions to cations, so they compare only between sites with like neighbours, and to about 0.03 electron. They can explain a change of tens of percent in a gradient, but no smaller one.", "Where the asymmetry is near 1, Vzz's sign and axis say little."]}, "run_times": {"this_property": ["r²SCAN single point with electric field gradients (16 atoms, 160 k-points): 12 s on 4 vCPUs (AMD EPYC).", "r²SCAN single point (16 atoms, 160 k-points): 42 s on 4 vCPUs (Intel Xeon).", "Together these used 3.6 vCPU-minutes."]}}